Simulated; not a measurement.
{"formula": "HfMo2Al2", "space_group": "P4/mbm", "property": "orbital make-up of the electronic states", "method": {"name": "r²SCAN, with Löwdin's projections of the states", "program": "our DFT code", "known_error": "In our tests on 61 crystals, our DFT code and VASP agreed within 0.05 eV on a centre and 1 point on a share nine times in ten, but another choice of orbitals often changes a share by 10 to 60% of itself, and typically moves a centre by 0.1 eV, or by 0.3 for an early metal's d and 0.7 for a metal's p."}, "notes": ["Our DFT code projects the states on free atoms' orbitals, made orthogonal by Löwdin's method, and our own script averages over energy, so counts and shares are approximate.", "A shell's centre is the mean energy of the middle 80% of its filled states, over all its element's atoms, and its marks are the means around their 10% and 90% points. Its count includes its share of the bonds, so a formally empty shell has one too.", "Energies are from the Fermi level, and states are counted down to −17 eV. A shell may have gaps between its marks, so its centre is a mean and needn't be a level. Weight in a distant band can pull a mark far out, and the centre too.", "Densities of states are of both spins, and are converged to about 5%, except beside narrow peaks and in dips. Those at the Fermi level are averaged over about 0.1 eV, so beside a steep edge they take in its tail.", "The rest of the states lies in shells that aren't named, such as most elements' outer s, or in no orbital, as between the atoms. Most metals' empty p shells aren't projected on, so their neighbours' counts and shares take in part of that weight.", "These states are calculated without spin–orbit coupling, which would split Hf 5d."], "values": {"filled_shells": {"Hf 5d": {"electrons_per_atom": 2.9, "centre_eV": -2.34, "lower_mark_eV": -5.1, "upper_mark_eV": -0.9}, "Mo 4d": {"electrons_per_atom": 5.5, "centre_eV": -2.19, "lower_mark_eV": -4.6, "upper_mark_eV": -0.8}, "Al 3p": {"electrons_per_atom": 2.1, "centre_eV": -3.23, "lower_mark_eV": -6.4, "upper_mark_eV": -1.6}}, "states_at_the_fermi_level_per_eV_per_atom": 0.31, "mean_states_per_eV_per_atom_in_ranges_from_the_fermi_level": {"−1.5 to 0 eV": 0.54, "−0.3 to 0 eV": 0.3, "0 to 0.3 eV": 0.31, "0 to 1.5 eV": 0.56}, "shares_at_the_fermi_level_percent": {"Mo 4d": 70, "Hf 5d": 24, "Al 3p": 3, "the rest": 3}, "states_at_the_fermi_level_per_eV_per_atom_of_its_element": {"Hf 5d": 0.38, "Mo 4d": 0.55, "Al 3p": 0.027}}, "structure": {"cell": {"a": 6.941, "c": 3.396}, "sites": [["Hf", "2a", 0, 0, 0], ["Mo", "4h", 0.1732, 0.6732, 0.5], ["Al", "4g", 0.3751, 0.8751, 0]], "relaxed_in": "r²SCAN", "starting_structure": "a calculated one from the Alexandria database"}, "ground_state": {"method": "r²SCAN", "program": "our DFT code", "energy_above_hull_meV_per_atom": 84, "magnetic_order": "none"}, "notes_on_the_results": {"notes": ["Within 1.5 eV of the Fermi level the density of states, per eV and atom and averaged over about 0.1 eV, is highest (1.01) at the lower end of that range. Within 1.5 eV of the Fermi level it is lowest (0.25) at −0.35 eV."]}, "run_times": {"this_property": ["Our DFT code, r²SCAN single point with density of states (10 atoms, 275 k-points, 1,900-point k-mesh for the density of states): 17 s on 16 vCPUs (AMD EPYC)."]}}